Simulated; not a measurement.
{"formula": "CaPd2P2", "space_group": "I4/mmm", "property": "relaxed structure and formation energy", "method": {"name": "r²SCAN", "program": "dft", "known_error": "On compounds other than oxides and halides in our tests, it missed measured formation enthalpies by 0.06 eV per atom and volumes by 1.6% on average. Its competing phases and elements may have used any of our builds. Put on one zero, their energies agreed within 0.13 meV per atom in nine of ten, but about one magnetic run in fifty ended in another state."}, "notes": ["A learned potential took the relaxation's first steps, and DFT finished it. No distortion of lower symmetry was looked for, except any that an order of spins or orbitals brings, so the crystal may be unstable against one.", "The hull is built from a list of measured and predicted phases of these elements, in the same method. Most of those were relaxed by a learned potential and then loosely by DFT, which in a few left the potential's cell as it was.", "In our tests the cohesive energies of 22 transition metals missed by 0.4 eV per atom on average, and a compound carries its elements' errors in proportion.", "The states at the Fermi level are averaged over about 0.1 eV.", "The formation energy is relative to fcc Ca, fcc Pd (ferromagnetic in r²SCAN, unlike the real metal; the moments lower that metal by about 10 meV per Pd atom) and black P (measured enthalpies usually start from red P or else from white P, which lies higher)."], "caution": "Some of these results are doubtful; see the notes after them.", "structure": {"cell": {"a": 4.143, "c": 9.705}, "sites": [["Ca", "2a", 0, 0, 0], ["Pd", "4d", 0, 0.5, 0.25], ["P", "4e", 0, 0, 0.3884]], "relaxed_in": "r²SCAN", "before_relaxation": {"source": "a calculated one from the Materials Project", "space_group": "I4/mmm", "cell": {"a": 4.155, "c": 9.671}, "sites": [["Ca", "2a", 0, 0, 0], ["Pd", "4d", 0, 0.5, 0.25], ["P", "4e", 0, 0, 0.3881]]}}, "values": {"formation_energy_eV_per_atom": -0.926, "energy_above_hull_meV_per_atom": 0, "cohesive_energy_eV_per_atom": 4.34, "band_gap_eV": 0.0, "states_at_fermi_level_per_eV_per_atom": 0.35, "unenhanced_sommerfeld_coefficient_mJ_per_K2_per_mol_of_atoms": 0.82, "density_g_per_cm3": 6.28, "volume_Å3_per_atom": 16.65, "magnetic_order": "none", "dimensions_of_bonding": 3, "is_polar": false, "nearest_neighbours_Å": {"P–P": 2.17, "Pd–P": 2.47, "Ca–P": 3.12}, "neighbours": {"Ca": "8 P at 3.12 Å and 8 Pd at 3.19 Å", "Pd": "4 P at 2.47 Å, 4 Pd at 2.93 Å and 4 Ca at 3.19 Å [PdP₄ tetrahedron, angles 107 to 114°]", "P": "1 P at 2.17 Å, 4 Pd at 2.47 Å and 4 Ca at 3.12 Å"}, "lowest_mixture_of_other_formulas": [{"formula": "Ca2Pd4P3", "space_group": "I-4m2", "share_of_atoms": 0.45, "formation_energy_eV_per_atom": -0.978, "structure_is_by_analogy": true}, {"formula": "Ca2Pd3P3", "space_group": "Immm", "share_of_atoms": 0.4, "formation_energy_eV_per_atom": -1.02, "structure_is_by_analogy": true}, {"formula": "PdP2", "space_group": "C2/c", "share_of_atoms": 0.15, "formation_energy_eV_per_atom": -0.497, "structure_is_from": "the Materials Project"}], "energy_above_that_mixture_meV_per_atom": -3}, "measured": ["The measured Debye temperature is 278 K, by low-temperature heat capacity, on a single crystal (Blawat et al., Physical Review Materials, 2020).", "The measured electron–phonon coupling is 0.46, by McMillan's formula, from the critical temperature, on a single crystal (Blawat et al., Physical Review Materials, 2020).", "The measured superconducting critical temperature is 1 K, by heat capacity, on a single crystal (Blawat et al., Physical Review Materials, 2020).", "The measured Sommerfeld coefficient is 6.2 mJ/K² per mole of formula units, by low-temperature heat capacity, on a single crystal (Blawat et al., Physical Review Materials, 2020).", "Measured: Sommerfeld coefficient 1.24 mJ/(K² mol of atoms) (by low-temperature heat capacity, on a single crystal).", "Measured: band gap 0 eV (ThCr2Si2 type, a metal, no gap)."], "notes_on_the_results": {"notes": ["Through its 8 P, Ca shares faces with 4 Ca, edges with 4 Ca and 8 Pd, and corners with 16 Pd. Through its 4 P, Pd shares edges with 4 Ca and 4 Pd, and corners with 8 Ca and 4 Pd (Pd–P–Pd 114°).", "Learned potentials relaxed some other structures of this formula and put them higher, and DFT didn't calculate them, so one may still be lower. The nearest is in space group P4/mmm, and is estimated to lie about 40 meV per atom higher.", "The relaxed crystal is itself among the listed phases, one from the Materials Project, and the Materials Project or the COD lists a sample in its space group.", "No lower state came from starting with parallel spins."]}, "run_times": {"relaxation_and_ground_state": ["r²SCAN single point, 5 runs (5 atoms): from 5 s (400 k-points, light settings) to 9 s (1,125 k-points) on 4 vCPUs (AMD EPYC), summing to 36 s.", "r²SCAN relaxation, 2 runs (5 atoms): 10 s (512 k-points, 6 steps) and 11 s (1,125 k-points, 4 steps) on 4 vCPUs (AMD EPYC).", "r²SCAN single point with band energies (5 atoms, 512 k-points, bands at 284 k-points): 17 s on 4 vCPUs (AMD EPYC).", "Together these used 4.9 vCPU-minutes."]}}